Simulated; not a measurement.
{"formula": "Cu3GeSe4", "space_group": "I-42m", "property": "orbital make-up of the electronic states", "method": {"name": "r²SCAN, with Löwdin's projections of the states", "program": "our DFT code", "known_error": "In our tests on 61 crystals, our DFT code and VASP agreed within 0.05 eV on a centre and 1 point on a share nine times in ten, but another choice of orbitals often changes a share by 10 to 60% of itself, and typically moves a centre by 0.1 eV, or by 0.3 for an early metal's d and 0.7 for a metal's p."}, "notes": ["Our DFT code projects the states on free atoms' orbitals, made orthogonal by Löwdin's method, and our own script averages over energy, so counts and shares are approximate.", "A shell's centre is the mean energy of the middle 80% of its filled states, over all its element's atoms, and its marks are the means around their 10% and 90% points. Its count includes its share of the bonds, so a formally empty shell has one too.", "Energies are from the Fermi level, and states are counted down to −12 eV, or −17 for Ge 4s, Ge 4p and Se 4p. A shell may have gaps between its marks, so its centre is a mean and needn't be a level. Weight in a distant band can pull a mark far out, and the centre too.", "Densities of states are of both spins, and are converged to about 5%, except beside narrow peaks and in dips. Those at the Fermi level are averaged over about 0.1 eV, so beside a steep edge they take in its tail.", "The rest of the states lies in shells that aren't named, such as most elements' outer s, or in no orbital, as between the atoms. Most metals' empty p shells aren't projected on, so their neighbours' counts and shares take in part of that weight.", "These states are calculated without spin–orbit coupling, which would split Se 4p."], "values": {"filled_shells": {"Cu 3d": {"electrons_per_atom": 9.7, "centre_eV": -2.21, "lower_mark_eV": -3.8, "upper_mark_eV": -1.0}, "Ge 4s": {"electrons_per_atom": 1.4, "centre_eV": -9.7, "lower_mark_eV": -14.6, "upper_mark_eV": -5.1}, "Ge 4p": {"electrons_per_atom": 2.2, "centre_eV": null, "lower_mark_eV": null, "upper_mark_eV": -1.6}, "Se 4p": {"electrons_per_atom": 4.6, "centre_eV": -3.59, "lower_mark_eV": -5.8, "upper_mark_eV": -0.7}}, "states_at_the_fermi_level_per_eV_per_atom": 0.52, "mean_states_per_eV_per_atom_in_ranges_from_the_fermi_level": {"−1.5 to 0 eV": 0.91, "−0.3 to 0 eV": 0.7, "0 to 0.3 eV": 0.34, "0 to 1.5 eV": 0.12}, "shares_at_the_fermi_level_percent": {"Se 4p": 55, "Cu 3d": 40, "Ge 4p": 1, "the rest": 4}, "states_at_the_fermi_level_per_eV_per_atom_of_its_element": {"Cu 3d": 0.56, "Ge 4s": 0.012, "Ge 4p": 0.047, "Se 4p": 0.57}}, "structure": {"cell": {"a": 5.511, "c": 11.101}, "sites": [["Cu", "2a", 0, 0, 0], ["Cu", "4d", 0, 0.5, 0.25], ["Ge", "2b", 0, 0, 0.5], ["Se", "8i", 0.2484, 0.2484, 0.1269]], "relaxed_in": "r²SCAN", "starting_structure": "a calculated one from the Open Quantum Materials Database"}, "ground_state": {"method": "r²SCAN", "program": "our DFT code", "energy_above_hull_meV_per_atom": 0, "magnetic_order": "none"}, "notes_on_the_results": {"notes": ["Part of Ge 4p lies far down, among the s bands, which pull its lower mark down to −13.7 eV, and can pull its centre too, which comes out at −5.79 eV, so neither is given as a value.", "Within 1.5 eV of the Fermi level the density of states, per eV and atom and averaged over about 0.1 eV, is highest (1.69) at the lower end of that range. Unaveraged, it is under 0.002, as in a gap or a very light band, from about +0.54 to +0.94 eV."]}, "run_times": {"this_property": ["Our DFT code, r²SCAN single point with density of states (8 atoms, 7×7×7 k-mesh, 13×13×13 k-mesh for the density of states): 26 s on 16 vCPUs (AMD EPYC)."]}}